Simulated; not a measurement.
{"formula": "RbMgBrCl2", "space_group": "P4/mmm", "property": "spin–orbit splittings at the band edges", "method": {"name": "r²SCAN with spin–orbit coupling", "program": "dft", "known_error": "In our tests on 11 semiconductors with no atom heavier than tellurium, r²SCAN's split-off energies were typically 5% under the measured ones (in Carrier and Wei, arXiv:cond-mat/0403409), while its gaps are usually too narrow, and its spin splittings have had only one test against measurement (Sakano et al., arXiv:1205.3005)."}, "notes": ["The bands, and so the gap, were made self-consistent with spin–orbit coupling, with no atom moved.", "The crystal has an inversion, which with time reversal keeps every level twofold, so no band's spins are split.", "The remaining notes are on the crystal's structure and ground state.", "The gap of a halide in r²SCAN+rVV10 is typically 25 to 35% too narrow, by our tests."], "values": {"r²SCAN_gap_without_the_coupling_eV": 4.64, "r²SCAN_gap_with_the_coupling_eV": 4.54, "valence_top_at": "A", "conduction_bottom_at": "Γ", "valence_spin_splitting_meV": 0, "valence_spin_splitting_coefficient_α_eV_Å": 0, "conduction_spin_splitting_meV": 0, "conduction_spin_splitting_coefficient_α_eV_Å": 0}, "structure": {"cell": {"a": 4.971, "c": 5.316}, "sites": [["Rb", "1a", 0, 0, 0], ["Mg", "1d", 0.5, 0.5, 0.5], ["Br", "1c", 0.5, 0.5, 0], ["Cl", "2e", 0, 0.5, 0.5]], "relaxed_in": "r²SCAN+rVV10", "starting_structure": "a calculated one from the Alexandria database"}, "ground_state": {"method": "r²SCAN+rVV10", "program": "dft", "energy_above_hull_meV_per_atom": 17, "magnetic_order": "none"}, "notes_on_the_results": {"notes": ["Without the coupling, the valence edge at A has three levels within 176 meV. With it, the second pair of levels there lies 174 meV lower than the first, and the third 288 meV lower. The closest fit to one threefold level has a split-off energy of 160 meV. That doesn't count as a value, since the fit misses one of the levels by 62 meV.", "Without the coupling, the conduction edge isn't a threefold level that lies clear of the other bands, so it gets no split-off energy."]}, "run_times": {"this_property": ["r²SCAN single point, 2 runs (5 atoms): 5 s (5×5×5 k-mesh) and 8 s (288 k-points) on 4 vCPUs (Intel Xeon).", "r²SCAN single point with band energies, 2 runs (5 atoms, 5×5×5 k-mesh): 6 s (bands at 15 k-points) and 10 s (bands at 68 k-points) on 4 vCPUs (Intel Xeon).", "r²SCAN+SOC single point with band energies (5 atoms, 5×5×5 k-mesh, with a search for the band edges over many further k-points): 4 s on 16 vCPUs (AMD EPYC).", "Together these used 3.0 vCPU-minutes."]}}